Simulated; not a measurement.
{"material": "amorphous P₀.₉Nb₀.₁O₂.₅ on monolayer MoSe₂", "family": "amorphous insulators on monolayer channels", "design": {"channel": "MoSe2", "host": "P", "guest": "Nb", "share": 0.1, "nitrogen": 0}, "what": "one periodic stack of amorphous P₀.₉Nb₀.₁O₂.₅ and monolayer MoSe₂, with two interfaces", "formula": "Mo12Nb4H8O99P34Se24", "method": "A stack is periodic, with one perfect trigonal prismatic sheet of 12 formula units between the two faces of a film of the insulator. The film was melted and quenched alone by the learned potential PET-MAD, with every mass set to 25 u, and four hydrogens on each face, which extra anions balance (two H₂O in an oxide). Restraints kept it within 21 Å, the anions apart, and each hydrogen on an anion near its face. That potential, with D3's dispersion, laid the sheet on the film and set the stack's height. Then r²SCAN+rVV10 relaxed its atoms for up to about eight steps at Γ, and r²SCAN at one other k-point lined up the sheet and the film's middle by the potentials at their atoms. The insulator's edges are medians over 6 cells of the glass alone, which PET-MAD quenched and r²SCAN relaxed. They are from PBE0 with 1/ε∞ of exact exchange, in one snapshot of PET-MAD's zero-point and 300 K vibrations. The sheet is cut from the 2H crystal, as r²SCAN+rVV10 relaxes that. Its edges are the free sheet's in HSE06, each moved as spin–orbit coupling moves r²SCAN's. The code is our DFT code, but for the crystal, the spin–orbit shifts and the glass's ε∞, which are VASP's.", "check_against_measurements": {"summary": "This method failed its check, against 20 barriers for holes by photoemission on MoS₂ and WS₂ of one or more layers. A change of insulator was 1.31 eV off (root mean square), where 0.5 was allowed and predicting no change gives 1.28. The values were 1.0 eV off, and the worst, one each of TiO₂ and ZnO, 2.5 eV. Three changes of channel on silica were 0.95 eV off, against 0.57. Six conduction edges by internal photoemission were from 0.4 eV too low to 1.4 eV too high. These figures are from before hydrogen was tethered to the anions in the melt. The channel's gap, which the barrier for electrons subtracts, is unchecked, as are the density, the permittivity and the bonds.", "properties": {}}, "caveats": ["The barriers rest on the dipoles of the film's faces, which the potential and the assumed amount of hydrogen set, and the standard errors leave that out. The potential feels no long-range field, and nothing keeps a film unpolarised. So a stack's barriers are for the film's middle, between faces whose own can differ by 2 eV. An insulator that is grown on a sheet may meet it quite differently, and its screening of the sheet's gap isn't included.", "A stack has a gap if r²SCAN gives it over 0.3 eV at its one k-point. The others are averaged in, and the mean is unsound if they are the majority.", "By our own rule, a cell is partly crystallised if its cations' strongest Bragg peak is over half a perfect crystal's. Glassy ones have 0.15 to 0.4 of it, and some lie between.", "The hybrid's gaps of these glasses can miss those of real films by about 2 eV either way. Silica's is 9.9 eV against a measured 8.9 (Afanas'ev and Stesmans, 2000).", "The quick quench leaves defects in some films, such as molecules of water, or silicon with under four anions."], "this_stack": {"electron_barrier_ev": null, "hole_barrier_ev": null, "r2scan_gap_at_one_k_point_ev": 0.094}, "mean_of_all_stacks": {"electron_barrier_ev": null, "hole_barrier_ev": null, "percent_with_a_gap": 6.25}, "partly_crystallised": false, "strongest_bragg_peak_of_the_cations": 0.263, "closest_pair_across_without_hydrogen": {"atoms": "Se–O", "angstrom": 2.94}, "hydrogens_on_no_anion": 0, "oxygens_with_two_or_more_hydrogens": 0, "quench_ps": 14.7, "structure_from_learned_potential": {"lattice_angstrom": [[11.46, 0.0, 0.0], [-5.73, 9.924, 0.0], [0.0, 0.0, 28.684]], "sites_fractional": [["Mo", 0.1727, 0.6726, 0.0517], ["Se", 0.8374, 0.3378, 0.9945], ["Se", 0.8383, 0.3386, 0.109], ["Mo", 0.3388, 0.0053, 0.0517], ["Se", 0.0055, 0.6716, 0.9938], ["Se", 0.0052, 0.6717, 0.1095], ["Mo", 0.1734, 0.1728, 0.0511], ["Se", 0.8385, 0.8373, 0.9943], ["Se", 0.8391, 0.8394, 0.1097], ["Mo", 0.3397, 0.5067, 0.0518], ["Se", 0.0062, 0.1737, 0.994], ["Se", 0.0069, 0.1739, 0.1074], ["Mo", 0.5063, 0.8395, 0.0518], ["Se", 0.1741, 0.5072, 0.994], ["Se", 0.1727, 0.5062, 0.1094], ["Mo", 0.5059, 0.339, 0.0516], ["Se", 0.1717, 0.0045, 0.9937], ["Se", 0.1721, 0.0061, 0.1091], ["Mo", 0.6726, 0.6723, 0.052], ["Se", 0.34, 0.3402, 0.9936], ["Se", 0.3392, 0.3392, 0.1093], ["Mo", 0.8389, 0.0048, 0.0513], ["Se", 0.5065, 0.6731, 0.9941], ["Se", 0.5058, 0.6728, 0.1097], ["Mo", 0.6716, 0.171, 0.0518], ["Se", 0.3394, 0.839, 0.994], ["Se", 0.3391, 0.8393, 0.1093], ["Mo", 0.8385, 0.5054, 0.0516], ["Se", 0.5056, 0.1715, 0.9939], ["Se", 0.5056, 0.1722, 0.1094], ["Mo", 0.0052, 0.8381, 0.0518], ["Se", 0.6723, 0.506, 0.9938], ["Se", 0.6721, 0.5056, 0.1093], ["Mo", 0.0065, 0.3409, 0.0513], ["Se", 0.6727, 0.0051, 0.9937], ["Se", 0.6734, 0.0057, 0.1096], ["O", 0.4808, 0.2763, 0.3548], ["O", 0.1764, 0.2312, 0.6652], ["P", 0.0359, 0.8673, 0.6537], ["O", 0.9977, 0.8726, 0.7831], ["P", 0.6226, 0.7534, 0.7512], ["O", 0.0052, 0.2619, 0.3777], ["O", 0.9497, 0.7923, 0.6092], ["O", 0.4119, 0.308, 0.6047], ["O", 0.7927, 0.8533, 0.3993], ["O", 0.6696, 0.202, 0.4494], ["O", 0.7203, 0.3142, 0.8104], ["P", 0.6267, 0.1246, 0.398], ["O", 0.8778, 0.2015, 0.2722], ["O", 0.2819, 0.5843, 0.7772], ["P", 0.2653, 0.4494, 0.5358], ["O", 0.4035, 0.6782, 0.8543], ["O", 0.9761, 0.1336, 0.2058], ["P", 0.6252, 0.3401, 0.3497], ["O", 0.2103, 0.1562, 0.4385], ["P", 0.6394, 0.3371, 0.2483], ["O", 0.2782, 0.4389, 0.7122], ["O", 0.7372, 0.8756, 0.5467], ["O", 0.0162, 0.6875, 0.5429], ["O", 0.7907, 0.4355, 0.8889], ["O", 0.9891, 0.3974, 0.9036], ["O", 0.9123, 0.5883, 0.7658], ["O", 0.0033, 0.7843, 0.6948], ["O", 0.0583, 0.2275, 0.8757], ["O", 0.9803, 0.0575, 0.286], ["O", 0.2835, 0.7917, 0.5043], ["P", 0.9041, 0.2325, 0.6654], ["O", 0.0682, 0.9231, 0.3179], ["O", 0.6753, 0.8776, 0.7174], ["O", 0.929, 0.6647, 0.3575], ["P", 0.6505, 0.948, 0.5411], ["O", 0.4922, 0.0156, 0.3898], ["O", 0.6299, 0.3178, 0.621], ["Nb", 0.0965, 0.2678, 0.4386], ["O", 0.3156, 0.5972, 0.5165], ["O", 0.6196, 0.6801, 0.4884], ["O", 0.0045, 0.9882, 0.6579], ["O", 0.9552, 0.3212, 0.8203], ["O", 0.4827, 0.6477, 0.7272], ["O", 0.9485, 0.4465, 0.2835], ["P", 0.4941, 0.4501, 0.5784], ["P", 0.9486, 0.0694, 0.8681], ["O", 0.6044, 0.783, 0.7999], ["O", 0.5458, 0.5681, 0.608], ["O", 0.7443, 0.0879, 0.4069], ["O", 0.8438, 0.3061, 0.6468], ["O", 0.2354, 0.3657, 0.3905], ["P", 0.1879, 0.0176, 0.4306], ["O", 0.037, 0.3234, 0.6953], ["O", 0.9232, 0.7542, 0.8543], ["P", 0.665, 0.0127, 0.7138], ["O", 0.4299, 0.7529, 0.4455], ["O", 0.9123, 0.2492, 0.4703], ["O", 0.1929, 0.4611, 0.8522], ["P", 0.3684, 0.5228, 0.7551], ["O", 0.821, 0.1147, 0.7016], ["O", 0.7641, 0.3362, 0.5447], ["O", 0.6657, 0.0363, 0.5792], ["P", 0.8578, 0.5696, 0.3991], ["O", 0.7091, 0.4648, 0.3819], ["O", 0.8758, 0.8636, 0.4843], ["O", 0.1979, 0.775, 0.311], ["O", 0.5472, 0.3134, 0.8662], ["O", 0.1592, 0.3497, 0.3023], ["O", 0.634, 0.434, 0.2172], ["P", 0.1508, 0.2913, 0.7117], ["O", 0.9522, 0.1607, 0.6285], ["O", 0.4548, 0.0444, 0.5023], ["O", 0.9865, 0.364, 0.2046], ["P", 0.2644, 0.6105, 0.8312], ["P", 0.7102, 0.3967, 0.5755], ["O", 0.6879, 0.2441, 0.3615], ["P", 0.4762, 0.2388, 0.6363], ["O", 0.9601, 0.0737, 0.442], ["P", 0.3049, 0.9465, 0.6081], ["P", 0.9071, 0.6781, 0.5708], ["O", 0.8164, 0.5405, 0.598], ["O", 0.1231, 0.2136, 0.7541], ["O", 0.7038, 0.0208, 0.4908], ["O", 0.677, 0.1094, 0.8675], ["O", 0.2495, 0.9462, 0.557], ["O", 0.7526, 0.3002, 0.2343], ["O", 0.0528, 0.0191, 0.8552], ["O", 0.1924, 0.348, 0.4954], ["P", 0.0391, 0.886, 0.8344], ["P", 0.0418, 0.3545, 0.8642], ["O", 0.6873, 0.396, 0.3001], ["P", 0.6945, 0.3967, 0.8468], ["O", 0.8552, 0.6252, 0.4442], ["O", 0.702, 0.5224, 0.8258], ["O", 0.873, 0.0043, 0.9102], ["P", 0.0858, 0.0071, 0.2737], ["O", 0.4135, 0.458, 0.788], ["O", 0.566, 0.0069, 0.6815], ["P", 0.1378, 0.3648, 0.3513], ["O", 0.7189, 0.6988, 0.7443], ["O", 0.123, 0.121, 0.5838], ["P", 0.9008, 0.922, 0.4323], ["O", 0.2522, 0.9857, 0.3904], ["O", 0.1159, 0.4694, 0.4421], ["O", 0.4235, 0.0971, 0.612], ["O", 0.5143, 0.1941, 0.2539], ["P", 0.0872, 0.5411, 0.404], ["O", 0.45, 0.2368, 0.6856], ["O", 0.0329, 0.9129, 0.4199], ["P", 0.7441, 0.7676, 0.5123], ["O", 0.7934, 0.6943, 0.546], ["P", 0.39, 0.7414, 0.4937], ["P", 0.7711, 0.1479, 0.459], ["O", 0.5045, 0.8277, 0.5313], ["O", 0.1892, 0.9478, 0.6386], ["O", 0.1788, 0.9034, 0.8447], ["O", 0.8688, 0.0634, 0.8245], ["P", 0.3147, 0.9426, 0.5088], ["O", 0.0112, 0.8984, 0.2338], ["O", 0.1356, 0.5063, 0.3567], ["O", 0.2227, 0.1122, 0.2616], ["Nb", 0.7629, 0.1634, 0.8165], ["P", 0.0698, 0.1266, 0.6288], ["O", 0.6028, 0.4278, 0.5508], ["O", 0.7525, 0.9576, 0.2428], ["O", 0.3356, 0.8412, 0.6173], ["O", 0.6565, 0.0503, 0.7652], ["O", 0.145, 0.6918, 0.4051], ["P", 0.901, 0.3334, 0.2462], ["O", 0.1954, 0.4234, 0.5801], ["O", 0.183, 0.6756, 0.8361], ["Nb", 0.8428, 0.675, 0.7876], ["O", 0.9272, 0.4754, 0.3998], ["P", 0.8847, 0.0742, 0.2499], ["Nb", 0.1215, 0.813, 0.3536], ["O", 0.3997, 0.4382, 0.537], ["O", 0.2084, 0.9537, 0.4766], ["H", 0.0514, 0.9338, 0.2038], ["H", 0.0453, 0.4942, 0.289], ["H", 0.0074, 0.231, 0.2014], ["H", 0.425, 0.1854, 0.2581], ["H", 0.5298, 0.2298, 0.8806], ["H", 0.8707, 0.4203, 0.8917], ["H", 0.184, 0.8188, 0.8409], ["H", 0.4868, 0.7207, 0.8334]]}, "structure_after_r2scan": {"lattice_angstrom": [[11.46, 0.0, 0.0], [-5.73, 9.924, 0.0], [0.0, 0.0, 28.684]], "sites_fractional": [["Mo", 0.1705, 0.7002, 0.0468], ["Se", 0.8357, 0.3662, 0.9887], ["Se", 0.8359, 0.3668, 0.1046], ["Mo", 0.3362, 0.0332, 0.0467], ["Se", 0.0033, 0.7, 0.9888], ["Se", 0.0031, 0.6991, 0.1048], ["Mo", 0.1698, 0.2004, 0.0468], ["Se", 0.8356, 0.8647, 0.9898], ["Se", 0.8365, 0.8659, 0.1053], ["Mo", 0.3369, 0.5337, 0.047], ["Se", 0.0026, 0.2005, 0.989], ["Se", 0.0038, 0.2023, 0.1043], ["Mo", 0.5041, 0.8672, 0.047], ["Se", 0.1712, 0.5343, 0.9889], ["Se", 0.1699, 0.5335, 0.1049], ["Mo", 0.5035, 0.3668, 0.0468], ["Se", 0.1687, 0.0328, 0.989], ["Se", 0.1696, 0.0337, 0.105], ["Mo", 0.6696, 0.6989, 0.0474], ["Se", 0.3366, 0.367, 0.9888], ["Se", 0.3369, 0.3668, 0.1047], ["Mo", 0.8368, 0.033, 0.0471], ["Se", 0.504, 0.7004, 0.9891], ["Se", 0.5031, 0.7, 0.1051], ["Mo", 0.6699, 0.1995, 0.0467], ["Se", 0.3374, 0.8669, 0.9889], ["Se", 0.337, 0.8671, 0.1048], ["Mo", 0.836, 0.5329, 0.0467], ["Se", 0.5033, 0.1998, 0.9887], ["Se", 0.5031, 0.1995, 0.1046], ["Mo", 0.003, 0.8661, 0.0472], ["Se", 0.6699, 0.5335, 0.9887], ["Se", 0.6699, 0.5324, 0.1051], ["Mo", 0.0033, 0.368, 0.0466], ["Se", 0.671, 0.0329, 0.9888], ["Se", 0.6707, 0.0341, 0.1052], ["O", 0.4809, 0.2728, 0.3641], ["O", 0.1763, 0.2068, 0.6697], ["P", 0.0311, 0.8459, 0.6578], ["O", 0.0579, 0.8912, 0.7707], ["P", 0.6448, 0.7619, 0.7426], ["O", 0.9995, 0.2539, 0.3856], ["O", 0.9834, 0.7742, 0.6099], ["O", 0.409, 0.296, 0.6108], ["O", 0.784, 0.8445, 0.4042], ["O", 0.6341, 0.1749, 0.445], ["O", 0.7364, 0.3242, 0.7983], ["P", 0.6121, 0.1104, 0.3912], ["O", 0.8769, 0.1692, 0.2788], ["O", 0.3102, 0.5909, 0.7693], ["P", 0.245, 0.4304, 0.5489], ["O", 0.4259, 0.6749, 0.848], ["O", 0.9479, 0.0826, 0.2091], ["P", 0.6183, 0.3336, 0.3476], ["O", 0.1952, 0.1438, 0.4527], ["P", 0.6103, 0.2828, 0.2474], ["O", 0.2992, 0.4349, 0.7064], ["O", 0.7233, 0.8788, 0.5479], ["O", 0.9772, 0.6652, 0.533], ["O", 0.8277, 0.4761, 0.8701], ["O", 0.0067, 0.4126, 0.8932], ["O", 0.9666, 0.5969, 0.7629], ["O", 0.9701, 0.749, 0.6956], ["O", 0.0694, 0.2356, 0.867], ["O", 0.0146, 0.0649, 0.2905], ["O", 0.2597, 0.7726, 0.5133], ["P", 0.9181, 0.2359, 0.6668], ["O", 0.1084, 0.9366, 0.3253], ["O", 0.68, 0.8883, 0.7095], ["O", 0.9459, 0.6702, 0.3593], ["P", 0.6285, 0.9416, 0.5404], ["O", 0.4841, 0.0001, 0.3768], ["O", 0.628, 0.3043, 0.622], ["Nb", 0.0744, 0.2558, 0.4491], ["O", 0.2906, 0.5822, 0.5339], ["O", 0.6058, 0.6599, 0.5], ["O", 0.9967, 0.9629, 0.6604], ["O", 0.9722, 0.331, 0.8103], ["O", 0.5067, 0.648, 0.7182], ["O", 0.9261, 0.4067, 0.2859], ["P", 0.4843, 0.4392, 0.5849], ["P", 0.9642, 0.0776, 0.858], ["O", 0.6214, 0.7862, 0.7912], ["O", 0.5386, 0.5558, 0.6152], ["O", 0.7282, 0.0742, 0.405], ["O", 0.8658, 0.3093, 0.6422], ["O", 0.2253, 0.3589, 0.4056], ["P", 0.1749, 0.0066, 0.4442], ["O", 0.057, 0.3281, 0.6926], ["O", 0.9336, 0.7702, 0.8363], ["P", 0.6712, 0.0227, 0.7127], ["O", 0.3901, 0.7077, 0.4556], ["O", 0.8754, 0.2273, 0.4739], ["O", 0.2099, 0.4657, 0.8426], ["P", 0.3954, 0.5276, 0.7483], ["O", 0.8329, 0.1361, 0.7074], ["O", 0.7537, 0.3315, 0.5432], ["O", 0.6471, 0.0399, 0.5752], ["P", 0.855, 0.5684, 0.3968], ["O", 0.7185, 0.4711, 0.3712], ["O", 0.86, 0.8432, 0.4898], ["O", 0.2219, 0.7727, 0.324], ["O", 0.5805, 0.3587, 0.8526], ["O", 0.1717, 0.3451, 0.3151], ["O", 0.6235, 0.3677, 0.208], ["P", 0.1668, 0.294, 0.7121], ["O", 0.9512, 0.1408, 0.6343], ["O", 0.4295, 0.0264, 0.5112], ["O", 0.9435, 0.3129, 0.2056], ["P", 0.2892, 0.6165, 0.8237], ["P", 0.7011, 0.3877, 0.5764], ["O", 0.6849, 0.2389, 0.3589], ["P", 0.4788, 0.2323, 0.6422], ["O", 0.9414, 0.0586, 0.4511], ["P", 0.3047, 0.9327, 0.6199], ["P", 0.8959, 0.6671, 0.571], ["O", 0.8086, 0.5313, 0.5992], ["O", 0.1397, 0.229, 0.7571], ["O", 0.665, 0.9951, 0.4875], ["O", 0.7152, 0.1412, 0.864], ["O", 0.2346, 0.9206, 0.5708], ["O", 0.7182, 0.2319, 0.2489], ["O", 0.0708, 0.0334, 0.8408], ["O", 0.1653, 0.3341, 0.5091], ["P", 0.0642, 0.9004, 0.8242], ["P", 0.0571, 0.3643, 0.8549], ["O", 0.6528, 0.3719, 0.2954], ["P", 0.7241, 0.4259, 0.8303], ["O", 0.8349, 0.6181, 0.4408], ["O", 0.7343, 0.5432, 0.8017], ["O", 0.8936, 0.0062, 0.8999], ["P", 0.1164, 0.0122, 0.2797], ["O", 0.4413, 0.4625, 0.7807], ["O", 0.5888, 0.0356, 0.6772], ["P", 0.138, 0.3588, 0.3626], ["O", 0.7514, 0.7253, 0.7321], ["O", 0.12, 0.0985, 0.5884], ["P", 0.8889, 0.9097, 0.4385], ["O", 0.2535, 0.977, 0.4087], ["O", 0.0901, 0.4547, 0.4525], ["O", 0.4136, 0.0859, 0.6206], ["O", 0.4825, 0.1505, 0.2587], ["P", 0.0755, 0.5311, 0.4125], ["O", 0.4662, 0.241, 0.6918], ["O", 0.0243, 0.9055, 0.4276], ["P", 0.7312, 0.7612, 0.5203], ["O", 0.7893, 0.7129, 0.5614], ["P", 0.3607, 0.7151, 0.504], ["P", 0.7392, 0.1273, 0.4575], ["O", 0.4847, 0.8124, 0.5366], ["O", 0.1895, 0.9242, 0.6545], ["O", 0.1917, 0.9098, 0.8458], ["O", 0.8813, 0.0727, 0.8151], ["P", 0.2909, 0.9231, 0.52], ["O", 0.0465, 0.8971, 0.2423], ["O", 0.1341, 0.4994, 0.3674], ["O", 0.2511, 0.1223, 0.2669], ["Nb", 0.7789, 0.1764, 0.8096], ["P", 0.0682, 0.1075, 0.6334], ["O", 0.5919, 0.4208, 0.5548], ["O", 0.7683, 0.9137, 0.2656], ["O", 0.3444, 0.8335, 0.6283], ["O", 0.6492, 0.0432, 0.7641], ["O", 0.1365, 0.6824, 0.4159], ["P", 0.8738, 0.2868, 0.2505], ["O", 0.186, 0.4008, 0.5953], ["O", 0.2148, 0.6889, 0.8272], ["Nb", 0.8945, 0.6938, 0.7684], ["O", 0.9189, 0.4706, 0.4026], ["P", 0.8886, 0.0431, 0.2595], ["Nb", 0.1399, 0.8135, 0.3632], ["O", 0.3831, 0.4252, 0.5458], ["O", 0.1794, 0.936, 0.492], ["H", 0.0561, 0.9282, 0.2104], ["H", 0.0236, 0.4639, 0.2853], ["H", 0.9679, 0.1738, 0.1994], ["H", 0.3887, 0.1425, 0.2609], ["H", 0.5677, 0.3004, 0.8787], ["H", 0.8975, 0.449, 0.8773], ["H", 0.2037, 0.8306, 0.8399], ["H", 0.5097, 0.7208, 0.8279]]}, "definitions": "The barrier for holes is the channel's valence edge less the insulator's, and that for electrons is the insulator's conduction edge less the channel's. By our own rule, the glass's valence edge passes over one filled level for every 20 anions, which in oxides usually puts it 0.2 to 0.7 eV under the highest, and with nitrogen can put it further. Its conduction edge passes over up to as many empty levels that are spread over fewer than ten atoms.", "notes_on_the_results": {"why_null": "Most of this design's stacks have no gap, so charge can cross their interfaces and pin the line-up. The mean barriers are left null, as are those of each stack with no gap."}, "run_times": ["r²SCAN and HSE06 on the channel in our DFT code, 2 runs (3 to 12 atoms): 10 to 58 s each on 16 vCPUs (AMD EPYC).", "melt, quench and vibrations of the glass with PET-MAD, 6 runs (105 atoms): 2,076 to 3,043 s each on 4 vCPUs (AMD EPYC).", "r²SCAN relaxation of the glass in our DFT code, 6 runs (105 atoms): 503 to 1,063 s each on 16 vCPUs (AMD EPYC, Intel Xeon).", "levels of the glass in our DFT code, once with HSE06 and twice with dielectric-dependent PBE0, 6 runs (105 atoms): 266 to 417 s each on 16 vCPUs (AMD EPYC, Intel Xeon).", "melt and quench of the film with PET-MAD, 16 runs (145 atoms): 1,840 to 4,997 s each on 4 vCPUs (AMD EPYC).", "relaxation of the sheet on the film with PET-MAD and D3, 16 runs (181 atoms): 551 to 871 s each on 4 vCPUs (AMD EPYC).", "r²SCAN+rVV10 relaxation of the stack in our DFT code, 16 runs (181 atoms): 89 to 230 s each on 16 vCPUs (AMD EPYC, Intel Xeon)."]}